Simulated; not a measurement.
{"formula": "Sr3Ga9Al2", "space_group": "Immm", "property": "optical response and colour of a metal", "method": {"name": "r²SCAN", "program": "dft", "known_error": "In our tests on 21 metals, its reflectance near 633 nm missed the measured one by 4 percentage points in the median, but by 19 to 28 in copper, TiN and AuAl₂, and in an earlier test by 38 in VN."}, "notes": ["The spectrum is that of independent particles, without local fields or spin–orbit coupling. The free electrons' damping isn't calculated, but taken as 0.1 eV. The transitions between bands are smeared by 0.1 eV, and their lifetimes, which would smooth peaks and dips, are left out.", "A reflectance is a flat surface's at normal incidence, and the colour is that of its mirror reflection in daylight. They and ε are means over polarisations. The film is free-standing and has that mean ε, and the sunlight is AM1.5G. The sphere is far smaller than the wavelength, and a value for a range is a mean over photon energy. The dip is the lowest clear local minimum from 390 to 750 nm, and its place is only rough.", "The lowest plasmon is taken as the first energy at which ε₁ rises through zero with an ε₂ under 2, or under 5 if that zero is sharp. The strongest peak of energy loss can lie far higher. Over 8 eV ε₁ often grazes zero, so the plasmon can be many eV wide, and another zero could have counted. Its energy hasn't been tested against measurement."], "structure": {"cell": {"a": 4.368, "b": 10.231, "c": 13.174}, "sites": [["Sr", "2a", 0, 0, 0], ["Sr", "4i", 0, 0, 0.3143], ["Ga", "2d", 0.5, 0, 0.5], ["Ga", "8l", 0, 0.2725, 0.1452], ["Ga", "8l", 0, 0.3707, 0.3373], ["Al", "4h", 0, 0.217, 0.5]], "relaxed_in": "r²SCAN", "starting_structure": "a calculated one from the Alexandria database"}, "values": {"unscreened_plasma_energy_of_free_electrons_eV": 5.04, "least_unscreened_plasma_energy_over_polarisations_eV": 4.64, "polarisation_of_plasmon_and_onset": "along c", "lowest_plasmon_eV": 13.09, "interband_onset_eV": null, "reflectance_percent": {"450 nm": 66, "550 nm": 65, "633 nm": 63, "650 nm": 62}, "permittivity_at_633_nm": {"ε1": -3.2, "ε2": 32}, "dip_in_reflectance": {"wavelength_nm": 740, "reflectance_percent": 59}, "interband_ε2": {"0.5 eV": 81, "0.75 eV": 42, "1 eV": 30, "1.25 eV": 26, "1.5 eV": 26, "2 eV": 31, "3 eV": 16, "5 eV": 4.8}, "plasmonic_quality_−ε1/ε2_at_633_nm": 0.1, "colour_CIELAB": {"L*": 84, "a*": 0, "b*": -1, "C*": 1}, "sunlight_absorbed_by_an_opaque_piece_percent": 33, "daylight_through_a_10_nm_film_percent": 14, "width_of_hyperbolic_range_eV": 0.0, "absorption_of_a_small_sphere_in_water_um2_per_um3": {"400 to 700 nm": 11, "700 to 1350 nm": 4.8}, "mean_interband_ε2_from_800_to_2500_nm": 36}, "ground_state": {"method": "r²SCAN", "program": "dft", "energy_above_hull_meV_per_atom": 100, "magnetic_order": "none"}, "notes_on_the_results": {"notes": ["The free electrons' plasma energy is 5.04 eV (5.0 along a, 4.6 along b and 5.4 along c). The plasmon is given for light polarised along c, where the crystal conducts best. With the transitions between bands, the lowest plasmon lies at 13.09 eV, where that polarisation's ε₁ rises through zero and ε₂, with the free electrons' part, is 0.21.", "For light polarised along c, the ε₂ of the transitions between bands is already over 1 at 0.3 eV, the lowest energy that is looked at, so no onset is given. A clear window, in which it stays under 1 just above the plasmon, is looked for only where the plasmon lies under 5 eV.", "At 633 nm, by axis, ε is 2.3 + 37i along a, −7.6 + 28i along b and −4.3 + 30i along c. Depending on the polarisation, it reflects 62% along a, 64% along b and 63% along c, a contrast of 2 points.", "The absorption of a small sphere of it in water has no strong, clear peak between 0.5 and 5 eV, but rises to 85 μm² per μm³ by 5 eV. The sphere's plasmon needs ε₁ near −3.5 and a small ε₂.", "From 1.39 eV to 1.99 eV, ε₁ is negative for one polarisation and positive for another. But to count as hyperbolic it has to be larger in size than ε₂ in both, and no such range is 0.05 eV wide. Within that stretch it comes nearest at 1.58 eV, where ε is 5.4 + 24i along a, −6.0 + 26i along b and −5.6 + 30i along c."]}, "run_times": {"this_property": ["r²SCAN single point with independent-particle optics (14 atoms, 288 k-points, 144-point k-mesh for the optics, 177 bands, k·p interpolation between the k-points): 63 s on 16 vCPUs (AMD EPYC)."]}}